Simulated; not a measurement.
{"series": "Ge on Sc's site in different crystals", "what_changes": "the host, in order of its band gap", "about": "These values are gathered from the members' own records, and the series may have further members that aren't given here. A pair of members is compared in the methods that have both. The methods disagree on it if two put it in opposite orders, each by more than any stated margin, and it's otherwise too close to tell if one is within that margin. Signs are counted likewise. A percentage is null where the mean size is within the margin. Agreement between methods doesn't show that they're right.", "quantities": [{"quantity": "formation energy from the elements at 0 K, with the Fermi level in mid-gap, in eV", "methods_and_checks": ["The guest comes from its element at 0 K, and any atom that it replaces returns to its own, so no compound limits their chemical potentials. The Fermi level is in the middle of HSE06's gap, and each method has its own lowest charge there. The elements have r²SCAN's structures and magnetic orders in each method, but for weak moments and moves worth under 0.05 eV, and any change that r²SCAN found in a larger supercell is added in each. Unless it's noted otherwise, the r²SCAN and rev-vdW-DF2 values are VASP's, shifted by our DFT code's difference from it on single points in r²SCAN. The HSE06 value comes from the same code and supercells as its levels, with no dispersion forces. The rev-vdW-DF2 value comes from single points in VASP on r²SCAN's structures and spins, at each charge within 0.5 eV of the lowest in r²SCAN. HSE06's and rev-vdW-DF2's formation energies haven't been checked against measurements."], "members": [{"member": "Sc2O3 (Ia-3)", "note": "HSE06's value rests on elemental Sc, and a hybrid is poorly suited to a metal with partly filled d bands.", "r²SCAN": 5.65, "HSE06": 5.58, "rev-vdW-DF2": 5.64}, {"member": "ScAl7N8 (Cm)", "note": "HSE06's value rests on elemental Sc, and a hybrid is poorly suited to a metal with partly filled d bands.", "r²SCAN": 2.35, "HSE06": 2.35, "rev-vdW-DF2": 2.37}], "agreement": {"margin": 0.1, "all methods": {"on_each_member's_sign": {"agree": 2, "disagree": 0}, "on_each_pair's_order": {"agree": 1, "disagree": 0}}, "HSE06 against r²SCAN": {"on_each_member's_sign": {"agree": 2, "disagree": 0}, "on_each_pair's_order": {"agree": 1, "disagree": 0}, "mean_difference": -0.035, "mean_absolute_difference_as_percent_of_the_mean_size": 0.9, "mean_absolute_difference_in_changes_between_members_as_percent_of_their_mean_size": 2.1}, "rev-vdW-DF2 against r²SCAN": {"on_each_member's_sign": {"agree": 2, "disagree": 0}, "on_each_pair's_order": {"agree": 1, "disagree": 0}, "mean_difference": 0.005, "mean_absolute_difference_as_percent_of_the_mean_size": 0.4, "mean_absolute_difference_in_changes_between_members_as_percent_of_their_mean_size": 0.9}}}]}